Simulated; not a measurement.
{"formula": "GaAs", "crystal": "GaAs", "space_group": "F-43m", "property": "how much a point defect lowers the lattice thermal conductivity", "of": {"defect": "Na between the atoms", "charge": 1, "unpaired_electrons": 0, "masses_amu": {"Na": 23.0}, "1e20_per_cm3_as_percent_of_the_atoms": 0.23}, "series": ["Defects between the atoms in GaAs, at a charge of +1, as scatterers of heat", "Na between the atoms in GaAs, at each charge, as a scatterer of heat", "Na between the atoms in different crystals, at a charge of +1, as a scatterer of heat"], "method": {"programs": "VASP 6.6.1 for the forces, phono3py 4.13 for three-phonon scattering and the Boltzmann equation, FourPhonon 1.3 for four-phonon scattering, and our own scripts for the sum over the three lowest branches, isotope scattering (by Tamura's formula), relaxations, force constants and T-matrix", "steps": ["The defect's spin and starting structure were taken from a separate search of ours in VASP, among several structures. By that search's energies in r²SCAN, set against HSE06's band edges, this is its stable charge for Fermi levels from 0 to 1.35 eV above the valence-band top, in a gap of 1.36 eV.", "It was relaxed in r²SCAN in supercells of 64 and 216 sites, and from r²SCAN's structure in HSE06 and in PBEsol in 64, each at that method's own lattice constants, in a uniform background charge. Since one k-point can distort a defect in the small supercell, r²SCAN relaxed it there with 4 symmetric ones, and the force that one alone then leaves was taken out of the other two methods' relaxations. Its distances and stretching constants are given for the large supercell in r²SCAN, and for the small one in the other two.", "In each of those, force constants were calculated for the guest and its first neighbours, and for any far-moved or spin-bearing atoms and their neighbours, by moves of ±0.02 Å, with symmetry used for equivalent atoms. HSE06 and PBEsol take the change from the small supercell to the large one from r²SCAN. Further out, to about 11 Å, the change in the force constants comes from the defect's strain and the pure crystal's third-order constants.", "Each phonon's rate of scattering is the T-matrix's, which holds to all orders for one defect in an endless crystal (after Mingo and others, 2010). It's averaged over the defect's orientations, multiplied by the concentration, and added to the phonon's other rates. A rate that is given for a frequency is a weighted mean over the phonons within about 12% of it, each scaled to it as the fourth power (or within about 20% and as the square, for the pure crystal's). So near a sharp resonance it can be far from the rate at that very frequency. Mass and bonds interfere, so their separate parts don't add up to the whole. A resonance here is a frequency at which one scattering channel's phase shift rises through an odd multiple of π/2, where that channel scatters as strongly as it can. It may be sharp or very broad, and is counted only if the shift goes on by at least 0.1π before it falls back. The shifts are found with the crystal's spectrum smoothed over about 0.2% of its highest frequency, so a resonance that needs a sharper feature of that spectrum, such as a flat band's edge, isn't counted. In 200 tests on coarser grids of frequencies and wavevectors, 96% gave the same result within 3%. In the others the lowest resonance moved by up to 60%, or was found on only one grid.", "The pure crystal was relaxed in each method, at 0 K and with no thermal expansion. HSE06's was relaxed in r²SCAN with the hybrid's change in the forces and stress added, as found in a supercell of 64 atoms.", "Its harmonic force constants come from moving each atom by ±0.02 Å, in r²SCAN in a supercell of 216 atoms. HSE06's and PBEsol's are those, plus the method's own difference from r²SCAN in 64 atoms. Each supercell has one k-point, away from Γ, and a cutoff of 420 eV. The host's Ga has its d shell in the PAW core. The dipoles' long-range part has VASP's Born charges in PBEsol, and the electronic permittivity in r²SCAN from our DFT code. It's multiplied by 1.01 in HSE06 and 0.88 in PBEsol, as fitted to their distant force constants.", "Its third- and fourth-order constants were fitted to the forces in small, randomly shaken supercells, in r²SCAN and in PBEsol. HSE06 has no fit of its own. It takes r²SCAN's, with the third order multiplied by 1.03, the ratio of the two methods' cubic forces in one shaken supercell.", "The conductivity is the lattice's alone, with three-phonon, four-phonon and natural isotope scattering, and is a mean over directions unless one is named. Relaxation times were summed over a mesh of 29,791 wavevectors, except in the three lowest branches, which our own script summed over 6,000 distinct ones that crowd towards Γ. There the three- and four-phonon rates are interpolated, with the three-phonon ones near Γ calculated on meshes two and four times as fine. For longer waves than were calculated, both are taken to fall as the square of the frequency. What the full solution of the Boltzmann equation adds to the relaxation times' result was taken from a mesh of 9,261 wavevectors, and the tunnelling between branches was added."], "known_error": "This method missed our pass mark against measurements at 300 K. For 11 impurities that give few free carriers, r²SCAN's added thermal resistivity is typically off by a factor of 1.6, either way, where the mark was 1.5. The worst three are off by 2.5 to 3, and the conductivity itself typically by 22%. Of 21 pairs of their samples that differ clearly, 15 are in the right order. A twelfth impurity gave no result. No interstitial is in that check. It's much worse for dopants that give free carriers. For five in Si, 3C-SiC and GaN, the measured added resistivity is typically four times r²SCAN's, and can be far more, probably because the carriers' own scattering is left out. So these values aren't those of a crystal with that many free carriers. The change in the force constants is cut off beyond the nearest atoms, in every method alike. Against r²SCAN's own forces for a frozen sound wave, on ten dopants, that put the bonds' part of the scattering off by about 10% in the middle of the acoustic band, and by a typical factor of 1.5 (2.7 at worst) at the lowest frequencies tested, either way. Against published calculations of 12 defects, r²SCAN's added resistivity is within 40% for nine. For three shallow dopants it's about two to four times smaller than theirs, which we haven't explained."}, "results": {"r²SCAN": {"mean_conductivity_at_300_K_without_free_carriers_W_per_m_K": {"pure": 43.2, "1e17 per cm³": 43.1, "1e18 per cm³": 43.0, "1e19 per cm³": 41.3, "1e20 per cm³": 32.6, "1e21 per cm³": 18.0}, "defects_per_cm3_that_lower_it_by": {"a tenth": 2.7e+19, "half": 5.5e+20}, "with_1e20_defects_per_cm3": {"fall_at_300_K_percent": 24, "added_thermal_resistivity_at_300_K_m_K_per_kW": 7.5, "conductivity_at_300_K_with_part_of_the_scattering_W_per_m_K": {"the change of the bonds alone, as if the guest had no mass": 32.8}, "other_conductivities_W_per_m_K": {"at 200 K": {"pure": 70.5, "with_defects": 48.4}, "at 400 K": {"pure": 30.7, "with_defects": 24.7}, "at 600 K": {"pure": 19.0, "with_defects": 16.5}, "with boundaries that limit free paths to 20 nm, at 300 K": {"pure": 7.19, "with_defects": 5.67}, "with boundaries that limit free paths to 100 nm, at 300 K": {"pure": 16.6, "with_defects": 11.9}, "with boundaries that limit free paths to 1000 nm, at 300 K": {"pure": 31.2, "with_defects": 22.3}}, "below_which_half_of_the_heat_is_carried_by_relaxation_times_at_300_K": {"frequency_THz": {"pure": 1.8}, "free_path_nm": {"pure": 190}}, "mean_scattering_rates_of_phonons_at_300_K_per_ns": {"0.5 THz": {"by_the_defects": 0.01, "by_their_bonds_alone": 0.0088, "in_the_pure_crystal": 2.2}, "1 THz": {"by_the_defects": 0.21, "by_their_bonds_alone": 0.18, "in_the_pure_crystal": 4.8}, "1.5 THz": {"by_the_defects": 1.6, "by_their_bonds_alone": 1.4, "in_the_pure_crystal": 9.0}, "2 THz": {"by_the_defects": 18, "by_their_bonds_alone": 18, "in_the_pure_crystal": 30}, "3 THz": {"by_the_defects": 65, "by_their_bonds_alone": 68, "in_the_pure_crystal": 49}, "4 THz": {"by_the_defects": 18, "by_their_bonds_alone": 15, "in_the_pure_crystal": 85}}}, "lowest_resonance": {"frequency_THz": 3.6}, "the_guest's_neighbours": [{"to": "4 Ga", "distance_Å": 2.64, "stretching_constant_eV_per_Å2": 3.0}, {"to": "6 As", "distance_Å": 2.86, "stretching_constant_eV_per_Å2": 1.6}], "principal_stiffnesses_against_moving_that_atom_alone_eV_per_Å2": {"Na": [5.9, 5.9, 5.9]}}, "HSE06": {"mean_conductivity_at_300_K_without_free_carriers_W_per_m_K": {"pure": 46.9, "1e17 per cm³": 46.9, "1e18 per cm³": 46.7, "1e19 per cm³": 44.8, "1e20 per cm³": 35.1, "1e21 per cm³": 19.3}, "defects_per_cm3_that_lower_it_by": {"a tenth": 2.5e+19, "half": 5.3e+20}, "with_1e20_defects_per_cm3": {"fall_at_300_K_percent": 25, "added_thermal_resistivity_at_300_K_m_K_per_kW": 7.2, "conductivity_at_300_K_with_part_of_the_scattering_W_per_m_K": {"the change of the bonds alone, as if the guest had no mass": 35.4}, "other_conductivities_W_per_m_K": {"at 200 K": {"pure": 76.5, "with_defects": 52.1}, "at 400 K": {"pure": 33.4, "with_defects": 26.6}, "at 600 K": {"pure": 20.8, "with_defects": 17.8}, "with boundaries that limit free paths to 20 nm, at 300 K": {"pure": 7.42, "with_defects": 5.8}, "with boundaries that limit free paths to 100 nm, at 300 K": {"pure": 17.3, "with_defects": 12.3}, "with boundaries that limit free paths to 1000 nm, at 300 K": {"pure": 33.3, "with_defects": 23.5}}, "below_which_half_of_the_heat_is_carried_by_relaxation_times_at_300_K": {"frequency_THz": {"pure": 1.8}, "free_path_nm": {"pure": 220}}, "mean_scattering_rates_of_phonons_at_300_K_per_ns": {"0.5 THz": {"by_the_defects": 0.0091, "by_their_bonds_alone": 0.0079, "in_the_pure_crystal": 1.9}, "1 THz": {"by_the_defects": 0.19, "by_their_bonds_alone": 0.17, "in_the_pure_crystal": 4.4}, "1.5 THz": {"by_the_defects": 1.4, "by_their_bonds_alone": 1.3, "in_the_pure_crystal": 7.9}, "2 THz": {"by_the_defects": 16, "by_their_bonds_alone": 16, "in_the_pure_crystal": 27}, "3 THz": {"by_the_defects": 68, "by_their_bonds_alone": 71, "in_the_pure_crystal": 50}, "4 THz": {"by_the_defects": 16, "by_their_bonds_alone": 14, "in_the_pure_crystal": 70}}}, "lowest_resonance": {"frequency_THz": 3.7}, "the_guest's_neighbours": [{"to": "4 Ga", "distance_Å": 2.63, "stretching_constant_eV_per_Å2": 3.1}, {"to": "6 As", "distance_Å": 2.86, "stretching_constant_eV_per_Å2": 1.6}], "principal_stiffnesses_against_moving_that_atom_alone_eV_per_Å2": {"Na": [6.0, 6.0, 6.0]}}, "PBEsol": {"mean_conductivity_at_300_K_without_free_carriers_W_per_m_K": {"pure": 36.9, "1e17 per cm³": 36.9, "1e18 per cm³": 36.8, "1e19 per cm³": 35.6, "1e20 per cm³": 28.8, "1e21 per cm³": 16.4}, "defects_per_cm3_that_lower_it_by": {"a tenth": 3.2e+19, "half": 6.6e+20}, "with_1e20_defects_per_cm3": {"fall_at_300_K_percent": 22, "added_thermal_resistivity_at_300_K_m_K_per_kW": 7.7, "conductivity_at_300_K_with_part_of_the_scattering_W_per_m_K": {"the change of the bonds alone, as if the guest had no mass": 29.0}, "other_conductivities_W_per_m_K": {"at 200 K": {"pure": 61.0, "with_defects": 43.3}, "at 400 K": {"pure": 26.2, "with_defects": 21.6}, "at 600 K": {"pure": 16.1, "with_defects": 14.2}, "with boundaries that limit free paths to 20 nm, at 300 K": {"pure": 6.14, "with_defects": 4.9}, "with boundaries that limit free paths to 100 nm, at 300 K": {"pure": 13.6, "with_defects": 10.1}, "with boundaries that limit free paths to 1000 nm, at 300 K": {"pure": 25.8, "with_defects": 19.1}}, "below_which_half_of_the_heat_is_carried_by_relaxation_times_at_300_K": {"frequency_THz": {"pure": 1.6}, "free_path_nm": {"pure": 250}}, "mean_scattering_rates_of_phonons_at_300_K_per_ns": {"0.5 THz": {"by_the_defects": 0.014, "by_their_bonds_alone": 0.012, "in_the_pure_crystal": 1.9}, "1 THz": {"by_the_defects": 0.32, "by_their_bonds_alone": 0.28, "in_the_pure_crystal": 5.0}, "1.5 THz": {"by_the_defects": 3.3, "by_their_bonds_alone": 3.0, "in_the_pure_crystal": 11}, "2 THz": {"by_the_defects": 28, "by_their_bonds_alone": 28, "in_the_pure_crystal": 44}, "3 THz": {"by_the_defects": 64, "by_their_bonds_alone": 67, "in_the_pure_crystal": 70}, "4 THz": {"by_the_defects": 36, "by_their_bonds_alone": 25, "in_the_pure_crystal": 130}}}, "lowest_resonance": {"frequency_THz": 3.4}, "the_guest's_neighbours": [{"to": "4 Ga", "distance_Å": 2.65, "stretching_constant_eV_per_Å2": 2.9}, {"to": "6 As", "distance_Å": 2.86, "stretching_constant_eV_per_Å2": 1.5}], "principal_stiffnesses_against_moving_that_atom_alone_eV_per_Å2": {"Na": [5.6, 5.6, 5.6]}}}, "agreement": "At 300 K, 1e20 of these defects per cm³ lower the mean conductivity by 24% in r²SCAN, 25% in HSE06 and 22% in PBEsol. So the methods agree closely on the added resistivity, whose largest value is 1.07 times the smallest. The lowest resonance is at 3.6 THz in r²SCAN, 3.7 THz in HSE06 and 3.4 THz in PBEsol.", "structure": {"host": {"cell_in_Å": {"r²SCAN": {"a": 5.672}, "HSE06": {"a": 5.667}, "PBEsol": {"a": 5.683}}, "sites_in_r²SCAN": [["Ga", "4a", 0.0, 0.0, 0.0], ["As", "4c", 0.25, 0.25, 0.25]], "starting_structure": "a measured one from the Crystallography Open Database"}, "the_guest's_place_in_r²SCAN_as_fractions_of_the_cell": [0.25, 0.25, 0.75], "nearby_atoms_in_r²SCAN_in_Å_from_the_guest_with_x_along_a_and_y_in_the_plane_of_a_and_b": [["Na", 0.0, 0.0, 0.0], ["Ga", -1.53, -1.53, 1.53], ["Ga", 1.53, 1.53, 1.53], ["Ga", -1.53, 1.53, -1.53], ["Ga", 1.53, -1.53, -1.53], ["As", 0.0, 0.0, 2.86], ["As", -2.86, 0.0, 0.0], ["As", 0.0, 2.86, 0.0], ["As", 0.0, -2.86, 0.0], ["As", 2.86, 0.0, 0.0], ["As", 0.0, 0.0, -2.86]]}, "notes": {"on all the methods": ["These values are for this defect alone, spread at random, with no clusters or precipitates. The higher concentrations may be far more than the crystal can dissolve.", "A charged defect comes with free carriers or with other defects that balance its charge, and their own scattering is left out, as is any heat that carriers conduct. For a shallow dopant, the free carriers can scatter more than the dopant does.", "The charge's pull on the ions is included only within the supercell. In 16 tests in r²SCAN, carrying it on to 11 Å by Coulomb's law typically raised the added resistivity by about 10% (from −4 to +21%), so it's probably a little low here, unless other charges screen that pull. The rates at the lowest frequencies typically rose by half, and at most nearly threefold, while some others fell. In 56 more tests it moved the lowest resonance by over 10% in about a tenth, and at most by a factor of two.", "Spin–orbit coupling is left out.", "In r²SCAN, the added resistivity at 1e20 per cm³ changes by 0.91% without the finest mesh of wavevectors, by relaxation times.", "The pure crystal's own force constants and scattering rates were calculated once beforehand, in 113 core-hours, which the runs below leave out.", "VASP prints its BRMIX warning once in a charged cell's first, rough run, since that starts from neutral atoms' density. That one is harmless."], "on r²SCAN": ["Left free, it lost some of the symmetry of r²SCAN's structure in the small supercell, but gained under 1 meV by that. The single k-point lacks that symmetry too and is the likely cause, so it was relaxed again with the symmetry held, and that is the structure used."]}, "run_times": ["r²SCAN relaxation in VASP, 3 runs (65 to 217 atoms): 705 to 1,562 s each on 32 vCPUs (AMD EPYC).", "r²SCAN relaxation in VASP (65 atoms): 340 s on 16 vCPUs (Intel Xeon).", "r²SCAN force constants in VASP (65 atoms): 1,004 s on 16 vCPUs (Intel Xeon).", "the change in the force constants, and the supercell's stability, 4 runs: 1 to 2 s each on 4 vCPUs (AMD EPYC, Intel Xeon).", "r²SCAN force constants in VASP, 3 runs (217 atoms): 1,258 to 2,257 s each on 32 vCPUs (AMD EPYC, Intel Xeon).", "the T-matrix, and the Boltzmann equation in phono3py, 3 runs: 245 to 385 s each on 16 vCPUs (AMD EPYC, Intel Xeon).", "the scattering's phase shifts, for any resonances, 3 runs: 69 to 73 s each on 16 vCPUs (Intel Xeon).", "HSE06 relaxation in VASP (65 atoms): 360 s on 16 vCPUs (Intel Xeon).", "HSE06 force constants in VASP (65 atoms): 1,517 s on 16 vCPUs (AMD EPYC).", "PBEsol relaxation in VASP (65 atoms): 59 s on 16 vCPUs (Intel Xeon).", "PBEsol force constants in VASP (65 atoms): 298 s on 16 vCPUs (AMD EPYC)."]}